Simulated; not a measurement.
{"material": "amorphous SiO₂/largely crystalline HfO₂ with an oxide layer of 75% Ta and 25% Ce", "family": "dipole layers between amorphous silica and largely crystalline hafnia", "design": {"dopant": "Ce", "codopant": "Ta", "share": 75}, "added_cations_1e14_per_cm2": {"Ce": 1.81, "Ta": 5.44}, "method": "Learned potentials made this structure. NEP89 quenched the two films, and PET-MAD relaxed them, and then, with every mass set to 25 u, melted the middle of the stack at 5000 K, held it at 3200 K for 4.5 ps, cooled it to 1400 K in 9 ps and then to 100 K, and relaxed it. r²SCAN at 500 eV (PAW, Γ point, dipole correction) then relaxed it for up to 12 steps, towards 0.12 eV/Å. Atoms tagged 0 stayed where the potentials put them, and those tagged 2 moved as one body. The undoped stacks' and crystalline oxides' values were calculated beforehand in the DFT code, with the same PAW files. A threshold shift is the vacuum step of a blank, which is the same stack with a layer of HfO₂, less this stack's.", "check_against_measurements": "This method missed its check: for six elements, differences between mean shifts were 0.32 V off, where 0.25 was allowed and predicting no change gives 0.44. That supports a large change's direction, and not its size. The other quantities are unchecked. No measured shift was compared for Ce.", "limits": "There is no silicon channel, gate metal or fixed charge, and the layer was put at the interface by hand. The potentials have no explicit long-range electrostatics. PET-MAD's energies favour large dipoles more than r²SCAN's do, so it probably exaggerates differences between layers. The slab's free faces can set its gap. The melt's height is fixed by an assumed volume for each oxide, which the added thickness mostly repeats.", "note": "This is one small glass. Its step scatters from glass to glass by 0.6 to 1.2 V, depending on the layer, so only the mean of many is a prediction. A state's shares are as the DFT code divides it among the atoms, and another division would give other shares.", "zero_of_the_shifts": "The blank only adds HfO₂ to HfO₂, which should shift nothing, yet its vacuum step lies 0.26 ± 0.05 V from that of the stack with no layer, for an unknown cause. So the zero of these shifts is unsure by about that much, and those from the blank were mostly more negative than the measured ones.", "threshold_shift_of_all_cells_V": {"mean": -0.377, "standard_error": 0.063, "cells": 125, "mean_from_the_stack_with_no_layer": -0.113}, "r2SCAN": {"vacuum_step_hafnia_less_silica_eV": -2.408, "slab_gap_eV": 1.894, "highest_filled_state_shares": {"O": 0.92, "Si": 0.0, "Hf": 0.04, "Ta": 0.01, "Ce": 0.03}, "lowest_empty_state_shares": {"O": 0.03, "Si": 0.0, "Hf": 0.0, "Ta": 0.0, "Ce": 0.96}, "threshold_shift_V": 0.728, "largest_force_left_eV_per_angstrom": 1.737, "dopants": {"Ce": {"effective_coordination_number": 3.89, "oxygen_bond_angstrom": 2.154, "share_of_its_oxygens_on_Si": 0.62, "share_of_its_oxygens_on_Hf": 0.38}, "Ta": {"effective_coordination_number": 4.7, "oxygen_bond_angstrom": 1.922, "share_of_its_oxygens_on_Si": 0.27, "share_of_its_oxygens_on_Hf": 0.73}}, "Si_O_Si_bridges": 40, "oxygens_on_one_Si": 16, "O_O_bonds": 0}, "structure_from_the_learned_potentials": {"cell_angstrom": [10.5, 10.5, 30.0], "elements": "O O Si O O Si O Si Si O O O Si O O O O O O O O O O Si O O O O O Si Si O Si Si O O O O Si O O O O Si Si O Si Si Si O O Si Si O Si O O O Si O O O Si O Si O O Si O O O Si O O Hf O O O Hf O Hf O O O O O O Hf O O Hf O O O O O Hf O Hf O Hf O Hf O Hf Hf O Hf Hf Hf O Hf O O Hf O O Hf O Hf O Hf O O O O O O O O Hf Hf O Hf O O O O Hf O Hf O O O Ta Ce O O O O Ta O Ta O O O Ce O O O O O O O Ta O Ta O Ta O O", "tags": "101110010000011110111100011001100101111000100010100000101101001000011010121221211211122112111121122211222212222121212122112212211112111222211212111111111111111111111111111", "positions_angstrom": [[7.079, 8.063, 11.669], [4.267, 9.809, 8.89], [2.444, 7.613, 14.243], [5.634, 5.587, 15.893], [8.134, 0.137, 13.416], [1.011, 0.326, 6.843], [6.202, 9.382, 6.97], [9.309, 9.908, 12.593], [4.406, 6.244, 7.312], [1.91, 1.123, 5.742], [3.037, 5.492, 7.702], [6.726, 3.792, 5.282], [10.164, 8.204, 6.73], [0.948, 6.294, 10.174], [0.269, 0.087, 12.774], [10.257, 3.004, 13.802], [6.992, 1.859, 11.526], [7.624, 4.59, 7.7], [2.308, 8.002, 12.631], [5.21, 9.764, 12.824], [3.033, 5.754, 11.222], [2.521, 0.253, 10.722], [8.337, 10.475, 7.96], [10.288, 6.881, 9.272], [7.386, 8.302, 9.009], [1.947, 3.949, 9.457], [8.925, 9.669, 10.993], [5.408, 3.419, 7.564], [9.9, 5.67, 8.266], [4.242, 2.362, 18.178], [5.751, 8.284, 12.524], [10.489, 1.35, 7.548], [3.357, 1.663, 6.268], [1.725, 4.977, 10.669], [8.288, 2.269, 6.629], [0.988, 4.172, 11.849], [2.586, 8.262, 10.015], [6.671, 1.991, 15.225], [8.109, 8.342, 10.485], [9.252, 4.658, 5.778], [2.946, 2.609, 7.549], [0.332, 9.541, 6.117], [3.789, 1.518, 13.346], [2.288, 4.052, 7.878], [7.985, 3.82, 6.31], [8.599, 2.178, 9.264], [7.825, 2.832, 10.567], [4.647, 9.438, 7.349], [2.736, 9.821, 9.443], [0.233, 6.815, 6.095], [1.908, 10.267, 8.067], [6.268, 4.406, 8.553], [8.918, 1.454, 7.867], [4.84, 5.424, 5.946], [5.145, 6.891, 15.106], [10.433, 8.205, 8.344], [2.626, 9.026, 14.998], [6.681, 3.88, 10.001], [7.622, 9.087, 7.624], [9.139, 7.11, 10.378], [4.16, 0.255, 6.496], [5.475, 5.844, 8.52], [10.037, 4.083, 12.566], [4.175, 7.852, 7.102], [10.364, 5.351, 6.734], [8.543, 8.26, 6.571], [1.026, 4.237, 6.876], [3.104, 7.384, 11.288], [4.656, 7.563, 11.602], [4.233, 2.712, 5.352], [9.69, 5.531, 13.21], [5.255, 3.833, 5.967], [4.11, 9.369, 18.367], [6.676, 0.753, 24.658], [6.373, 2.271, 20.398], [6.68, 4.253, 24.667], [1.425, 0.751, 24.658], [2.364, 5.868, 17.377], [2.721, 9.494, 24.289], [1.127, 6.821, 14.728], [6.281, 6.075, 20.431], [9.446, 2.501, 22.898], [5.833, 4.139, 21.029], [9.463, 1.794, 16.524], [9.406, 9.687, 19.411], [9.118, 7.753, 24.71], [6.724, 6.0, 22.706], [7.876, 5.8, 17.45], [8.067, 1.048, 21.096], [6.721, 9.503, 22.7], [9.57, 6.247, 20.248], [2.674, 8.226, 20.505], [1.063, 2.908, 19.319], [5.266, 7.799, 21.141], [6.726, 2.509, 22.704], [4.778, 7.781, 16.477], [9.523, 2.422, 20.458], [1.473, 5.997, 22.706], [2.723, 2.497, 24.292], [6.677, 7.754, 24.659], [2.613, 6.17, 20.83], [7.957, 5.257, 19.613], [7.973, 9.5, 24.284], [4.193, 9.496, 22.898], [0.059, 0.751, 23.184], [7.974, 2.499, 24.288], [7.609, 10.384, 17.28], [7.974, 6.0, 24.291], [2.722, 5.995, 24.293], [0.058, 7.75, 23.185], [3.866, 7.747, 24.716], [2.775, 10.121, 16.796], [3.871, 4.245, 24.718], [7.374, 8.011, 16.97], [5.307, 7.747, 23.188], [0.139, 7.845, 21.079], [4.196, 5.997, 22.905], [7.465, 2.076, 17.004], [1.425, 7.747, 24.661], [0.062, 4.25, 23.188], [9.921, 4.906, 17.779], [1.057, 9.541, 20.181], [9.118, 0.747, 24.709], [9.445, 9.501, 22.893], [4.178, 3.828, 17.571], [3.866, 0.742, 24.711], [1.476, 2.507, 22.705], [3.161, 1.416, 17.513], [6.147, 6.44, 18.443], [2.637, 4.119, 21.224], [4.404, 5.774, 17.588], [5.312, 4.249, 23.192], [6.366, 9.459, 19.379], [4.339, 9.48, 20.367], [5.782, 1.813, 18.339], [4.198, 2.5, 22.904], [1.472, 9.498, 22.702], [9.121, 4.248, 24.712], [5.307, 0.747, 23.186], [7.969, 7.496, 20.858], [7.806, 9.511, 20.736], [1.429, 4.25, 24.666], [9.908, 8.63, 15.975], [9.446, 6.0, 22.902], [0.35, 2.218, 15.422], [2.461, 0.19, 12.905], [6.07, 7.557, 13.974], [1.298, 3.483, 16.378], [5.381, 0.649, 21.111], [4.987, 10.353, 16.182], [1.157, 4.576, 17.989], [1.544, 0.819, 15.403], [8.994, 8.926, 17.515], [9.965, 4.247, 21.125], [1.396, 9.642, 18.207], [8.067, 2.53, 19.173], [6.214, 1.15, 13.402], [4.157, 5.842, 19.685], [0.37, 0.982, 21.006], [9.39, 8.372, 13.238], [9.317, 7.246, 18.425], [8.932, 3.616, 11.489], [7.385, 3.991, 17.068], [3.69, 6.612, 14.425], [2.268, 2.37, 20.724], [2.727, 0.365, 20.587], [9.78, 7.008, 14.428], [8.667, 6.205, 15.628], [5.853, 9.281, 17.366], [1.094, 5.746, 19.662], [3.957, 2.487, 19.8]]}, "structure_after_r2SCAN": {"cell_angstrom": [10.5, 10.5, 30.0], "elements": "O O Si O O Si O Si Si O O O Si O O O O O O O O O O Si O O O O O Si Si O Si Si O O O O Si O O O O Si Si O Si Si Si O O Si Si O Si O O O Si O O O Si O Si O O Si O O O Si O O Hf O O O Hf O Hf O O O O O O Hf O O Hf O O O O O Hf O Hf O Hf O Hf O Hf Hf O Hf Hf Hf O Hf O O Hf O O Hf O Hf O Hf O O O O O O O O Hf Hf O Hf O O O O Hf O Hf O O O Ta Ce O O O O Ta O Ta O O O Ce O O O O O O O Ta O Ta O Ta O O", "tags": "101110010000011110111100011001100101111000100010100000101101001000011010121221211211122112111121122211222212222121212122112212211112111222211212111111111111111111111111111", "positions_angstrom": [[7.073, 8.276, 11.633], [4.267, 9.809, 8.89], [2.406, 7.268, 13.969], [5.7, 5.343, 15.582], [7.847, -0.0, 13.372], [1.011, 0.326, 6.843], [6.202, 9.382, 6.97], [9.182, 10.013, 12.624], [4.406, 6.244, 7.312], [1.91, 1.123, 5.742], [3.037, 5.492, 7.702], [6.726, 3.792, 5.282], [10.164, 8.204, 6.73], [0.915, 6.247, 10.206], [-0.044, 0.477, 13.112], [9.976, 3.007, 13.644], [6.923, 1.7, 11.336], [7.624, 4.59, 7.7], [2.345, 7.771, 12.387], [4.882, 9.588, 12.7], [3.074, 5.579, 11.044], [2.371, -0.044, 10.746], [8.337, 10.475, 7.96], [10.288, 6.881, 9.272], [7.386, 8.302, 9.009], [1.85, 3.869, 9.415], [8.989, 9.78, 10.982], [5.408, 3.419, 7.564], [9.9, 5.67, 8.266], [4.088, 2.061, 17.797], [5.647, 8.209, 12.331], [10.489, 1.35, 7.548], [3.357, 1.663, 6.268], [1.674, 4.887, 10.627], [8.288, 2.269, 6.629], [0.932, 4.103, 11.812], [2.625, 8.086, 9.772], [6.172, 1.759, 15.06], [8.149, 8.451, 10.461], [9.252, 4.658, 5.778], [2.946, 2.609, 7.549], [0.332, 9.541, 6.117], [3.62, 1.414, 13.132], [2.288, 4.052, 7.878], [7.985, 3.82, 6.31], [8.599, 2.178, 9.264], [7.747, 2.785, 10.498], [4.647, 9.438, 7.349], [2.717, 9.697, 9.372], [0.233, 6.815, 6.095], [1.908, 10.267, 8.067], [6.268, 4.406, 8.553], [8.918, 1.454, 7.867], [4.84, 5.424, 5.946], [5.092, 6.606, 14.807], [10.433, 8.205, 8.344], [2.535, 8.664, 14.759], [6.6, 3.851, 10.0], [7.622, 9.087, 7.624], [9.167, 7.207, 10.385], [4.16, 0.255, 6.496], [5.475, 5.844, 8.52], [9.922, 4.075, 12.422], [4.175, 7.852, 7.102], [10.364, 5.351, 6.734], [8.543, 8.26, 6.571], [1.026, 4.237, 6.876], [3.152, 7.203, 11.034], [4.717, 7.419, 11.295], [4.233, 2.712, 5.352], [9.574, 5.581, 12.866], [5.255, 3.833, 5.967], [3.886, 8.985, 18.048], [6.403, 0.387, 24.247], [6.175, 1.917, 20.023], [6.406, 3.886, 24.257], [1.152, 0.385, 24.248], [2.169, 5.406, 16.949], [2.447, 9.127, 23.879], [1.054, 6.515, 14.406], [6.106, 5.721, 20.028], [9.173, 2.135, 22.488], [5.63, 3.791, 20.629], [9.178, 1.226, 15.857], [9.173, 9.363, 19.04], [8.844, 7.387, 24.3], [6.451, 5.633, 22.296], [7.633, 5.509, 16.964], [7.83, 0.691, 20.7], [6.448, 9.137, 22.29], [9.4, 5.849, 19.702], [2.45, 7.873, 20.161], [0.872, 2.545, 18.962], [5.014, 7.413, 20.744], [6.452, 2.143, 22.294], [4.577, 7.431, 16.16], [9.322, 2.044, 20.048], [1.2, 5.631, 22.296], [2.45, 2.131, 23.881], [6.404, 7.388, 24.249], [2.405, 5.8, 20.445], [7.726, 4.904, 19.162], [7.699, 9.133, 23.874], [3.92, 9.129, 22.488], [-0.214, 0.385, 22.774], [7.7, 2.133, 23.878], [7.365, 10.088, 16.998], [7.7, 5.634, 23.881], [2.448, 5.629, 23.883], [-0.215, 7.384, 22.775], [3.593, 7.381, 24.306], [2.569, 9.827, 16.524], [3.598, 3.879, 24.308], [7.164, 7.767, 16.512], [5.034, 7.381, 22.778], [-0.118, 7.464, 20.658], [3.922, 5.631, 22.495], [7.296, 1.752, 16.645], [1.152, 7.381, 24.251], [-0.211, 3.884, 22.778], [9.714, 4.651, 17.539], [0.835, 9.177, 19.848], [8.844, 0.381, 24.299], [9.171, 9.135, 22.482], [4.152, 3.497, 17.119], [3.592, 0.376, 24.301], [1.202, 2.141, 22.294], [2.955, 1.116, 17.243], [5.933, 6.174, 18.055], [2.47, 3.769, 20.92], [4.186, 5.452, 17.218], [5.039, 3.883, 22.782], [6.156, 9.103, 19.058], [4.114, 9.121, 20.018], [5.603, 1.48, 17.994], [3.925, 2.134, 22.494], [1.198, 9.132, 22.292], [8.848, 3.882, 24.302], [5.034, 0.381, 22.776], [7.756, 7.109, 20.445], [7.619, 9.124, 20.379], [1.155, 3.884, 24.256], [9.866, 8.446, 15.714], [9.172, 5.634, 22.492], [0.086, 1.708, 14.818], [2.463, -0.128, 12.885], [5.961, 7.408, 13.731], [0.886, 3.003, 16.028], [5.127, 0.325, 20.719], [4.736, 10.027, 15.902], [0.926, 4.131, 17.54], [1.516, 0.498, 15.123], [8.774, 8.666, 17.154], [9.734, 3.873, 20.709], [1.191, 9.325, 17.912], [7.879, 2.191, 18.772], [5.955, 1.072, 13.139], [3.918, 5.471, 19.244], [0.11, 0.578, 20.628], [9.568, 8.496, 13.125], [9.045, 6.969, 18.006], [8.818, 3.608, 11.377], [7.463, 3.647, 16.571], [3.643, 6.24, 14.134], [2.098, 2.037, 20.342], [2.524, 0.042, 20.26], [9.729, 6.934, 14.178], [8.622, 6.033, 15.308], [5.649, 8.955, 17.047], [0.942, 5.366, 19.263], [3.763, 2.233, 19.408]]}, "run_times": ["melt and quench of 2 cells with the learned potential PET-MAD, 64 runs (171 atoms): 2,213 to 5,624 s each on 4 vCPUs (AMD EPYC, Intel Xeon).", "r²SCAN relaxation, 128 runs (171 atoms): 453 to 12,162 s each on 16 vCPUs (AMD EPYC, Intel Xeon).", "HSE06 single point, 4 runs (171 atoms): 829 to 1,451 s each on 16 vCPUs (Intel Xeon)."]}